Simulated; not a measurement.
{"formula": "YMgPd2", "space_group": "Fm-3m", "property": "relaxed structure and formation energy", "method": {"name": "r²SCAN", "program": "dft", "known_error": "On alloys and other crystals with few anions or none in our tests, it missed measured formation enthalpies by 0.05 eV per atom and volumes by 1.5% on average. Its competing phases and elements may have used any of our builds. Put on one zero, their energies agreed within 0.13 meV per atom in nine of ten, but about one magnetic run in fifty ended in another state."}, "notes": ["A learned potential took the relaxation's first steps, and DFT finished it. No distortion of lower symmetry was looked for, except any that an order of spins or orbitals brings, so the crystal may be unstable against one.", "The hull is built from a list of measured and predicted phases of these elements, in the same method. Most of those were relaxed by a learned potential and then loosely by DFT, which in a few left the potential's cell as it was.", "In our tests the cohesive energies of 22 transition metals missed by 0.4 eV per atom on average, and a compound carries its elements' errors in proportion.", "The states at the Fermi level are averaged over about 0.1 eV.", "The formation energy is relative to hcp Y (ferromagnetic in r²SCAN, unlike the real metal; the moments lower that metal by about 40 meV per Y atom), hcp Mg and fcc Pd (ferromagnetic in r²SCAN, unlike the real metal; the moments lower that metal by about 10 meV per Pd atom).", "Our list of phases has no other structure of this formula, so none was compared."], "values": {"formation_energy_eV_per_atom": -0.791, "energy_above_hull_meV_per_atom": 28, "cohesive_energy_eV_per_atom": 4.3, "band_gap_eV": 0.0, "states_at_fermi_level_per_eV_per_atom": 0.48, "unenhanced_sommerfeld_coefficient_mJ_per_K2_per_mol_of_atoms": 1.13, "density_g_per_cm3": 7.14, "volume_Å3_per_atom": 18.94, "magnetic_order": "none", "dimensions_of_bonding": 3, "is_polar": false, "nearest_neighbours_Å": {"Mg–Pd": 2.91, "Y–Pd": 2.91}, "neighbours": {"Y": "8 Pd at 2.91 Å and 6 Mg at 3.36 Å", "Mg": "8 Pd at 2.91 Å and 6 Y at 3.36 Å", "Pd": "4 Mg at 2.91 Å, 4 Y at 2.91 Å and 6 Pd at 3.36 Å"}, "lowest_mixture_of_other_formulas": [{"formula": "MgPd", "space_group": "Pm-3m", "share_of_atoms": 0.5, "formation_energy_eV_per_atom": -0.717, "structure_is_from": "the Materials Project"}, {"formula": "YPd", "space_group": "Cmcm", "share_of_atoms": 0.5, "formation_energy_eV_per_atom": -0.921, "structure_is_from": "the Materials Project"}], "energy_above_that_mixture_meV_per_atom": 28}, "structure": {"cell": {"a": 6.717}, "sites": [["Y", "4a", 0, 0, 0], ["Mg", "4b", 0.5, 0.5, 0.5], ["Pd", "8c", 0.25, 0.25, 0.25]], "relaxed_in": "r²SCAN", "before_relaxation": {"source": "a calculated one from the Alexandria database", "space_group": "Fm-3m", "cell": {"a": 6.765}, "sites": [["Y", "4a", 0, 0, 0], ["Mg", "4b", 0.5, 0.5, 0.5], ["Pd", "8c", 0.25, 0.25, 0.25]]}}, "notes_on_the_results": {"notes": ["The relaxed crystal is itself among the listed phases, one built by analogy with a form of ErMgPd₂.", "No lower state came from starting with parallel or opposed spins."]}, "run_times": {"relaxation_and_ground_state": ["The learned potential PET-MAD, first guess at the structure, which DFT may not use (4 atoms): 13 s on 4 vCPUs (AMD EPYC).", "r²SCAN single point, 8 runs: from 5 s (4 atoms, 5×5×5 k-mesh, spin-polarised) to 14 s (8 atoms, 216 k-points, spin-polarised, light settings) on 4 vCPUs (AMD EPYC), summing to 60 s.", "r²SCAN relaxation, 2 runs (4 atoms, 4 steps): 7 s (8×8×8 k-mesh) and 13 s (14×14×14 k-mesh) on 4 vCPUs (AMD EPYC).", "r²SCAN single point with band energies (4 atoms, 9×9×9 k-mesh, bands at 108 k-points): 9 s on 4 vCPUs (AMD EPYC).", "Together these used 6.8 vCPU-minutes."]}}